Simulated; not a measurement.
{"formula": "Co3O4", "space_group": "Fd-3m", "property": "the optical frequencies, with the atoms that move in each", "method": {"name": "lattice dynamics at Γ, starting from the crystal as relaxed in PBE0", "program": "our DFT code", "run_in": "PBE0", "as_run": ["Our DFT code calculated the vibrations at Γ by perturbation theory in PBE0, for the relaxed crystal, in its magnetic order and averaged over that order's domains. The force constants come from a coarser k-mesh than usual, on which soft polar vibrations come out too soft."], "in_general": "The harmonic frequencies at the zone centre of the primitive cell are calculated in the ground state's own method and magnetic order, for a metal or an insulator. They leave out the longitudinal shift, anharmonicity and the rest of the zone, so they can't show that a crystal is stable. Against 15 or more crystals' measurements, r²SCAN's and HSE06's highest frequency was typically 2 or 3% off, more if soft. Our DFT code gives the force constants, or VASP the forces on displaced atoms, from which our own scripts take them. The scripts impose the crystal's symmetry and the acoustic sum rule, and find the modes."}, "notes": ["Our DFT code calculated the vibrations at Γ by perturbation theory in PBE0, for the relaxed crystal, in its magnetic order and averaged over that order's domains. The force constants come from a coarser k-mesh than usual, on which soft polar vibrations come out too soft."], "values": {"lowest_optical_vibration_at_Γ_in_cm⁻¹": 206, "highest_vibration_at_Γ_without_the_longitudinal_shift_in_cm⁻¹": 742}, "structure": {"origin_choice": 2, "cell": {"a": 8.054}, "sites": [["Co", "8a", 0.125, 0.125, 0.125], ["Co", "16d", 0.5, 0.5, 0.5], ["O", "32e", 0.2645, 0.2645, 0.2645]], "relaxed_in": "PBE0", "starting_structure": "a measured one from the Crystallography Open Database"}, "notes_on_the_results": {"notes": ["Optical vibrations at Γ in cm⁻¹, each with the element that has the largest share of its kinetic energy: 206 (×3, 93% Co), 228 (×3, 89% Co), 254 (×3, 77% Co), 380 (×2, 99% Co), 409 (×3, 93% Co), 486 (×3, 100% O), 493 (100% Co), 522 (×2, 100% O), 540 (×2, 99% O), 541 (×3, 77% O), 558 (×3, 96% O), 575 (×3, 72% O), 654 (×3, 98% O), 686 (×3, 83% O), 713 (100% O), 742 (100% O). In a polar crystal these are the transverse frequencies.", "Each element's frequency in cm⁻¹, if one of its atoms moved in every primitive cell, all in step, with the other atoms held, as a root mean square over sites and directions: Co 350 and O 567. The root mean square of all the frequencies at Γ, with the three acoustic ones as zero, is 486 cm⁻¹."]}, "run_times": {"this_calculation": ["Our DFT code, PBE0 DFPT Γ-point phonons with their ground state (28 atoms, 16 k-points, spin-polarised): 2.1 h on 32 vCPUs (Intel Xeon)."]}}